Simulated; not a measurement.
{"formula": "Y7Au2Te2", "space_group": "Imm2", "property": "magnetic moments under pressure", "method": {"name": "r²SCAN, from cells of slightly less and more volume with the shape and atoms relaxed, at 0 K", "program": "dft", "known_error": "In our tests of r²SCAN on three strongly magnetic metals, the net moment's fall with pressure was within 12% of the measured one in two of them, but three times too small in YFe₂, and in 29 crystals whose d ln m/d ln V was 1 or more, another meta-GGA found no magnetic order in half, and typically differed by a factor of two in the rest."}, "notes": ["The values leave out spin–orbit coupling."], "caution": "The crystal's structure or ground state is in some doubt; see the notes after the results.", "structure": {"cell": {"a": 4.055, "b": 15.596, "c": 9.824}, "sites": [["Y", "2a", 0, 0, 0], ["Y", "4d", 0, 0.1252, 0.4123], ["Y", "4d", 0, 0.3153, 0.6193], ["Y", "4d", 0, 0.3589, 0.261], ["Au", "4d", 0, 0.2383, 0.9219], ["Te", "2a", 0, 0, 0.6624], ["Te", "2b", 0, 0.5, 0.7567]], "relaxed_in": "r²SCAN", "starting_structure": "a calculated one from the Materials Cloud three-dimensional crystals database, as copied in the data set Massive Atomic Diversity"}, "values": {"log_moment_slope_with_log_volume": 1.1, "hydrostatic_bulk_modulus_GPa": 64.6}, "ground_state": {"method": "r²SCAN", "program": "dft", "energy_above_hull_meV_per_atom": 0, "magnetic_order": "ferromagnetic"}, "notes_on_the_results": {"notes": ["With 2% less and more volume (steps of 0.02 in ln V), and the shape and atoms relaxed, in the same magnetic order, the pressure changes by +1.35 and −1.24 GPa, which is a bulk modulus of 64.6 GPa. Each 1% of volume changes a by 0.31%, b by 0.28% and c by 0.41%.", "The integral of the spin density's size, which is 0.20 μB per atom, changes by −2.06% when squeezed and by +2.34% when stretched, so d ln m/d ln V is 1.10. The net moment changes by −0.021 and +0.029 μB per formula unit.", "The remaining notes are on the crystal's structure and ground state.", "Learned potentials relaxed some other structures of this formula and put them higher, and DFT didn't calculate them, so one may still be lower.", "DFT often gives a metal weak moments that the real one lacks, so this one's may not be real."]}, "run_times": {"this_property": ["r²SCAN relaxation in a fixed cell, 6 runs (11 atoms, 288 k-points, spin-polarised): from 98 s (3 steps) to 3.2 min (5 steps) on 16 vCPUs (AMD EPYC), summing to 14 min."]}}